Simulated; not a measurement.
{"material": "amorphous SiO₂/largely crystalline HfO₂ with an oxide layer of 50% B and 50% La", "family": "dipole layers between amorphous silica and largely crystalline hafnia", "design": {"dopant": "B", "codopant": "La", "share": 50}, "added_cations_1e14_per_cm2": {"B": 3.63, "La": 3.63}, "method": "Learned potentials made this structure. NEP89 quenched the two films, and PET-MAD relaxed them, and then, with every mass set to 25 u, melted the middle of the stack at 5000 K, held it at 3200 K for 4.5 ps, cooled it to 1400 K in 9 ps and then to 100 K, and relaxed it. r²SCAN at 500 eV (PAW, Γ point, dipole correction) then relaxed it for up to 12 steps, towards 0.12 eV/Å. Atoms tagged 0 stayed where the potentials put them, and those tagged 2 moved as one body. The undoped stacks' and crystalline oxides' values were calculated beforehand in the DFT code, with the same PAW files. A threshold shift is the vacuum step of a blank, which is the same stack with a layer of HfO₂, less this stack's.", "check_against_measurements": "This method missed its check: for six elements, differences between mean shifts were 0.32 V off, where 0.25 was allowed and predicting no change gives 0.44. That supports a large change's direction, and not its size. The other quantities are unchecked.", "limits": "There is no silicon channel, gate metal or fixed charge, and the layer was put at the interface by hand. The potentials have no explicit long-range electrostatics. PET-MAD's energies favour large dipoles more than r²SCAN's do, so it probably exaggerates differences between layers. The slab's free faces can set its gap. The melt's height is fixed by an assumed volume for each oxide, which the added thickness mostly repeats.", "note": "This is one small glass. Its step scatters from glass to glass by 0.6 to 1.2 V, depending on the layer, so only the mean of many is a prediction. A state's shares are as the DFT code divides it among the atoms, and another division would give other shares.", "zero_of_the_shifts": "The blank only adds HfO₂ to HfO₂, which should shift nothing, yet its vacuum step lies 0.26 ± 0.05 V from that of the stack with no layer, for an unknown cause. So the zero of these shifts is unsure by about that much, and those from the blank were mostly more negative than the measured ones.", "threshold_shift_of_all_cells_V": {"mean": -0.439, "standard_error": 0.071, "cells": 127, "mean_from_the_stack_with_no_layer": -0.179}, "r2SCAN": {"vacuum_step_hafnia_less_silica_eV": -0.811, "slab_gap_eV": 3.956, "highest_filled_state_shares": {"O": 0.95, "Si": 0.0, "Hf": 0.04, "La": 0.0, "B": 0.0}, "lowest_empty_state_shares": {"O": 0.44, "Si": 0.0, "Hf": 0.56, "La": 0.0, "B": 0.0}, "threshold_shift_V": -0.683, "largest_force_left_eV_per_angstrom": 0.25, "dopants": {"B": {"effective_coordination_number": 2.96, "oxygen_bond_angstrom": 1.376, "share_of_its_oxygens_on_Si": 0.17, "share_of_its_oxygens_on_Hf": 0.67}, "La": {"effective_coordination_number": 4.54, "oxygen_bond_angstrom": 2.374, "share_of_its_oxygens_on_Si": 0.17, "share_of_its_oxygens_on_Hf": 0.72}}, "Si_O_Si_bridges": 46, "oxygens_on_one_Si": 4, "O_O_bonds": 0}, "HSE06_on_that_structure": {"vacuum_step_hafnia_less_silica_eV": -0.912, "slab_gap_eV": 4.991}, "structure_from_the_learned_potentials": {"cell_angstrom": [10.5, 10.5, 29.0], "elements": "O Si Si O O Si Si O O Si O O Si O O O O O Si O O O O O O O O O Si O O Si O O O Si Si O O O Si O O O Si O O Si O O Si Si Si O Si O O O O Si O O Si Si Si O Si Si O O O O Hf Hf O Hf Hf O O O Hf Hf O O O O O O O O O O Hf O O O Hf Hf Hf O O O O O O Hf O Hf O O O O O O O O O Hf Hf Hf O O O Hf O O O Hf O O Hf Hf Hf O O Hf O O Hf O O Hf O Hf O O O O O O La O B O O B O O B O La La B La", "tags": "10001011111010010011000010101010111011110000100001011100011010100010011012111211221212221212222112122111222112121122222121111112121121222211112211111111111111111111", "positions_angstrom": [[0.011, 0.013, 10.06], [2.773, 7.508, 6.066], [5.548, 6.995, 6.87], [3.584, 1.217, 7.811], [2.731, 1.587, 10.397], [3.217, 6.475, 8.577], [10.444, 4.993, 10.574], [2.672, 2.682, 12.997], [4.436, 10.16, 9.975], [4.742, 9.771, 11.553], [8.291, 2.478, 9.192], [2.497, 7.604, 7.666], [2.634, 1.392, 12.02], [8.548, 8.969, 5.908], [0.393, 4.509, 6.645], [0.307, 8.843, 12.209], [6.854, 7.806, 7.382], [10.115, 5.268, 9.008], [3.972, 1.142, 9.402], [4.312, 8.283, 12.022], [9.142, 8.653, 8.479], [6.147, 5.694, 6.109], [2.276, 0.732, 5.679], [8.913, 0.657, 7.446], [1.493, 4.596, 10.91], [10.33, 0.14, 5.301], [1.11, 0.853, 12.353], [8.212, 4.478, 7.352], [0.003, 10.399, 11.709], [4.796, 1.503, 5.529], [9.397, 3.891, 11.083], [2.027, 4.667, 6.599], [2.91, 6.676, 10.123], [8.946, 0.17, 12.102], [5.178, 2.169, 9.753], [0.05, 9.358, 8.899], [5.417, 3.766, 9.573], [3.835, 0.343, 12.406], [6.35, 9.886, 11.881], [10.172, 6.317, 11.523], [6.69, 4.342, 6.809], [7.545, 0.778, 5.185], [4.416, 7.71, 5.914], [2.776, 3.269, 6.189], [7.806, 9.911, 11.157], [5.593, 3.934, 7.952], [2.401, 5.958, 5.631], [9.656, 5.201, 7.46], [9.346, 6.672, 6.85], [7.466, 2.242, 11.727], [8.824, 0.057, 5.913], [2.96, 5.31, 11.0], [10.064, 7.862, 11.105], [0.529, 8.073, 9.802], [1.202, 10.078, 6.006], [2.55, 5.073, 8.087], [4.798, 6.534, 8.231], [8.515, 8.408, 11.035], [4.148, 4.446, 10.329], [6.364, 1.635, 5.942], [6.788, 4.288, 10.263], [6.475, 1.238, 7.524], [7.986, 3.218, 10.613], [3.366, 1.736, 6.296], [7.773, 1.135, 8.508], [0.888, 9.844, 7.597], [4.411, 7.006, 13.057], [8.456, 7.984, 7.174], [6.737, 3.186, 5.697], [3.262, 5.882, 12.498], [7.562, 0.034, 9.685], [1.851, 8.677, 5.413], [4.003, 2.098, 16.837], [4.635, 2.139, 23.389], [0.068, 2.047, 19.633], [10.314, 8.137, 16.927], [0.626, 7.017, 20.073], [2.884, 0.991, 23.813], [1.086, 9.353, 15.724], [7.672, 4.966, 13.787], [2.882, 10.056, 22.286], [6.387, 10.055, 22.284], [0.876, 8.567, 18.842], [4.634, 3.392, 21.807], [3.467, 2.184, 19.048], [6.387, 8.682, 23.754], [9.885, 8.681, 23.765], [8.145, 8.644, 21.802], [6.385, 4.941, 20.138], [2.882, 6.243, 23.814], [1.527, 5.905, 18.697], [4.635, 0.667, 21.998], [9.882, 4.801, 22.29], [8.134, 5.92, 21.994], [6.385, 0.99, 23.812], [4.644, 0.331, 17.641], [8.143, 5.641, 19.011], [4.634, 7.39, 23.386], [7.178, 2.963, 17.212], [1.126, 8.644, 21.802], [8.137, 3.394, 21.805], [9.212, 7.285, 19.917], [7.229, 5.153, 17.113], [8.333, 3.604, 18.89], [1.133, 0.671, 21.997], [2.881, 4.803, 22.292], [4.633, 5.917, 21.999], [0.971, 0.136, 19.391], [5.863, 2.048, 15.905], [6.386, 3.432, 23.76], [6.886, 7.32, 18.76], [8.136, 0.67, 21.994], [4.913, 3.345, 13.44], [9.764, 7.375, 15.136], [1.133, 3.392, 21.81], [2.88, 8.683, 23.754], [6.384, 6.242, 23.813], [8.136, 2.137, 23.388], [6.384, 4.804, 22.289], [4.811, 3.753, 19.668], [4.635, 8.642, 21.802], [3.264, 3.312, 15.2], [3.67, 6.244, 17.714], [8.398, 1.862, 19.842], [0.162, 4.935, 14.834], [9.59, 10.234, 20.161], [10.182, 4.99, 20.129], [8.136, 7.39, 23.385], [0.942, 0.41, 17.476], [9.88, 3.429, 23.764], [8.817, 5.543, 15.595], [4.702, 0.554, 19.547], [1.131, 7.39, 23.387], [2.839, 10.27, 20.152], [9.881, 6.238, 23.815], [9.884, 10.052, 22.288], [9.884, 0.986, 23.815], [1.132, 5.918, 21.999], [1.258, 3.762, 19.38], [5.167, 3.636, 17.702], [6.435, 9.995, 20.131], [7.989, 8.871, 19.43], [2.884, 3.432, 23.765], [1.133, 2.137, 23.392], [8.759, 9.077, 17.641], [9.466, 6.249, 17.462], [7.044, 6.81, 14.991], [1.617, 3.391, 17.49], [6.068, 2.108, 19.886], [8.591, 3.305, 15.791], [0.813, 2.867, 15.513], [2.462, 0.9, 15.797], [2.34, 6.341, 17.624], [1.652, 6.904, 16.59], [3.9, 7.287, 14.539], [1.574, 10.486, 16.295], [2.953, 4.518, 20.229], [7.915, 1.263, 18.098], [3.688, 3.141, 13.901], [5.88, 6.336, 12.926], [6.979, 2.654, 13.849], [1.39, 6.909, 14.312], [6.844, 6.052, 13.863], [5.582, 6.932, 16.839]]}, "structure_after_r2SCAN": {"cell_angstrom": [10.5, 10.5, 29.0], "elements": "O Si Si O O Si Si O O Si O O Si O O O O O Si O O O O O O O O O Si O O Si O O O Si Si O O O Si O O O Si O O Si O O Si Si Si O Si O O O O Si O O Si Si Si O Si Si O O O O Hf Hf O Hf Hf O O O Hf Hf O O O O O O O O O O Hf O O O Hf Hf Hf O O O O O O Hf O Hf O O O O O O O O O Hf Hf Hf O O O Hf O O O Hf O O Hf Hf Hf O O Hf O O Hf O O Hf O Hf O O O O O O La O B O O B O O B O La La B La", "tags": "10001011111010010011000010101010111011110000100001011100011010100010011012111211221212221212222112122111222112121122222121111112121121222211112211111111111111111111", "positions_angstrom": [[0.033, 0.021, 10.045], [2.773, 7.508, 6.066], [5.548, 6.995, 6.87], [3.584, 1.217, 7.811], [2.693, 1.623, 10.358], [3.217, 6.475, 8.577], [10.432, 4.993, 10.574], [2.66, 2.808, 12.869], [4.41, 10.19, 9.973], [4.719, 9.841, 11.555], [8.299, 2.486, 9.166], [2.497, 7.604, 7.666], [2.624, 1.465, 11.987], [8.548, 8.969, 5.908], [0.393, 4.509, 6.645], [0.305, 8.852, 12.196], [6.854, 7.806, 7.382], [10.115, 5.268, 9.008], [3.951, 1.167, 9.401], [4.155, 8.41, 12.056], [9.142, 8.653, 8.479], [6.147, 5.694, 6.109], [2.276, 0.732, 5.679], [8.913, 0.657, 7.446], [1.484, 4.604, 10.882], [10.33, 0.14, 5.301], [1.135, 0.854, 12.339], [8.212, 4.478, 7.352], [0.015, 10.41, 11.695], [4.796, 1.503, 5.529], [9.398, 3.872, 11.077], [2.027, 4.667, 6.599], [2.902, 6.692, 10.112], [8.957, 0.188, 12.076], [5.156, 2.193, 9.761], [0.05, 9.358, 8.899], [5.409, 3.786, 9.577], [3.888, 0.493, 12.392], [6.331, 9.865, 11.856], [10.152, 6.32, 11.505], [6.69, 4.342, 6.809], [7.545, 0.778, 5.185], [4.416, 7.71, 5.914], [2.776, 3.269, 6.189], [7.801, 9.925, 11.161], [5.593, 3.934, 7.952], [2.401, 5.958, 5.631], [9.656, 5.201, 7.46], [9.346, 6.672, 6.85], [7.438, 2.209, 11.676], [8.824, 0.057, 5.913], [2.937, 5.332, 10.997], [10.052, 7.867, 11.102], [0.523, 8.071, 9.798], [1.202, 10.078, 6.006], [2.55, 5.073, 8.087], [4.798, 6.534, 8.231], [8.508, 8.421, 11.032], [4.152, 4.485, 10.339], [6.364, 1.635, 5.942], [6.794, 4.286, 10.26], [6.475, 1.238, 7.524], [7.991, 3.205, 10.592], [3.366, 1.736, 6.296], [7.773, 1.135, 8.508], [0.888, 9.844, 7.597], [4.323, 7.083, 13.002], [8.456, 7.984, 7.174], [6.737, 3.186, 5.697], [3.18, 5.958, 12.48], [7.559, 0.041, 9.681], [1.851, 8.677, 5.413], [3.964, 2.026, 16.564], [4.015, 2.342, 23.218], [-0.494, 2.238, 19.528], [10.01, 8.303, 16.845], [-0.002, 7.363, 19.978], [2.264, 1.193, 23.642], [0.968, 9.399, 15.734], [7.653, 5.194, 13.598], [2.262, 10.259, 22.114], [5.767, 10.258, 22.113], [0.379, 8.843, 18.722], [4.014, 3.594, 21.636], [3.186, 2.368, 18.498], [5.767, 8.885, 23.583], [9.265, 8.884, 23.594], [7.525, 8.846, 21.631], [5.805, 5.198, 19.892], [2.262, 6.446, 23.643], [1.182, 6.249, 18.892], [4.015, 0.87, 21.827], [9.262, 5.004, 22.119], [7.514, 6.122, 21.823], [5.765, 1.193, 23.641], [4.45, 0.334, 17.539], [7.618, 5.848, 18.868], [4.014, 7.592, 23.214], [6.99, 3.067, 17.033], [0.506, 8.846, 21.631], [7.517, 3.596, 21.634], [8.581, 7.607, 19.688], [7.042, 5.244, 16.924], [7.827, 3.751, 18.826], [0.513, 0.873, 21.825], [2.261, 5.005, 22.121], [4.013, 6.12, 21.828], [0.369, 0.423, 19.191], [5.795, 2.052, 15.649], [5.766, 3.634, 23.589], [6.404, 7.533, 18.34], [7.516, 0.873, 21.822], [4.747, 3.749, 13.503], [9.629, 7.484, 15.032], [0.513, 3.595, 21.638], [2.26, 8.885, 23.582], [5.764, 6.444, 23.641], [7.516, 2.34, 23.216], [5.764, 5.006, 22.118], [4.207, 4.062, 19.295], [4.015, 8.845, 21.631], [3.02, 3.408, 15.14], [3.332, 5.74, 17.975], [7.651, 2.018, 19.816], [0.028, 5.061, 14.762], [8.996, 10.422, 19.985], [9.498, 5.321, 20.0], [7.516, 7.592, 23.214], [0.535, 0.692, 17.241], [9.26, 3.632, 23.592], [8.672, 5.698, 15.499], [4.186, 0.783, 19.395], [0.511, 7.593, 23.215], [2.238, 10.642, 19.966], [9.261, 6.44, 23.643], [9.264, 10.254, 22.116], [9.264, 1.189, 23.644], [0.512, 6.121, 21.827], [0.484, 4.03, 19.353], [5.027, 3.707, 17.413], [5.914, 10.233, 19.966], [7.43, 9.159, 19.025], [2.264, 3.635, 23.594], [0.513, 2.339, 23.22], [8.437, 9.309, 17.339], [9.195, 6.46, 17.39], [6.864, 6.906, 14.912], [0.71, 3.854, 17.46], [5.523, 2.348, 19.803], [8.426, 3.421, 15.622], [0.536, 2.958, 15.524], [2.298, 0.959, 15.743], [2.076, 6.284, 17.808], [1.636, 6.937, 16.693], [3.861, 7.276, 14.524], [1.339, 10.61, 16.224], [2.318, 4.418, 20.079], [7.424, 1.342, 18.035], [3.53, 3.354, 13.864], [5.815, 6.513, 12.772], [6.818, 2.926, 13.695], [1.298, 6.972, 14.397], [6.769, 6.234, 13.728], [5.094, 6.612, 16.593]]}, "run_times": ["melt and quench of 2 cells with the learned potential PET-MAD, 64 runs (164 atoms): 2,577 to 6,967 s each on 4 vCPUs (AMD EPYC, Intel Xeon).", "r²SCAN relaxation, 128 runs (164 atoms): 108 to 1,309 s each on 16 vCPUs (AMD EPYC, Intel Xeon).", "HSE06 single point, 4 runs (164 atoms): 462 to 639 s each on 16 vCPUs (AMD EPYC)."]}